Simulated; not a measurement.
{"formula": "LiEu3O4", "space_group": "Pnma", "property": "magnetic moments under pressure", "method": {"name": "r²SCAN, from cells of slightly less and more volume with the shape and atoms relaxed, at 0 K", "program": "dft", "known_error": "In our tests of r²SCAN on three strongly magnetic metals, the net moment's fall with pressure was within 12% of the measured one in two of them, but three times too small in YFe₂, and in 29 crystals whose d ln m/d ln V was 1 or more, another meta-GGA found no magnetic order in half, and typically differed by a factor of two in the rest."}, "notes": ["The remaining notes are on the crystal's structure and ground state.", "r²SCAN can make the volume of a compound of divalent Eu 5% too small.", "r²SCAN can choose the wrong magnetic order in a metal."], "caution": "The crystal's structure or ground state is in some doubt; see the notes after the results.", "structure": {"cell": {"a": 11.367, "b": 3.447, "c": 11.62}, "sites": [["Li", "4c", 0.1531, 0.25, 0.0959], ["Eu", "4c", 0.1313, 0.25, 0.574], ["Eu", "4c", 0.3591, 0.25, 0.7969], ["Eu", "4c", 0.3991, 0.25, 0.3899], ["O", "4c", 0.022, 0.25, 0.3844], ["O", "4c", 0.2394, 0.25, 0.9614], ["O", "4c", 0.2693, 0.25, 0.2181], ["O", "4c", 0.4449, 0.25, 0.6059]], "relaxed_in": "r²SCAN", "starting_structure": "a measured one from the Crystallography Open Database"}, "values": {"log_moment_slope_with_log_volume": 0.0, "hydrostatic_bulk_modulus_GPa": 99.3}, "ground_state": {"method": "r²SCAN", "program": "dft", "energy_above_hull_meV_per_atom": 0, "magnetic_order": "ferromagnetic"}, "notes_on_the_results": {"notes": ["With 2% less and more volume (steps of 0.02 in ln V), and the shape and atoms relaxed, in the same magnetic order, the pressure changes by +2.07 and −1.90 GPa, which is a bulk modulus of 99.3 GPa. Each 1% of volume changes a by 0.27%, b by 0.33% and c by 0.40%.", "The integral of the spin density's size, which is 2.57 μB per atom, changes by −0.01% when squeezed and by +0.01% when stretched, so d ln m/d ln V is 0.00. The net moment doesn't change.", "The remaining notes are on the crystal's structure and ground state.", "Its Eu has a moment of about 6 μB, which marks it as trivalent, or nearly so. The real trivalent ion has no moment in its ground state, since its orbital moment, which is left out here, cancels its spin. r²SCAN also puts its one empty majority-spin 4f level at or just above the Fermi level, which closes any real gap or makes it far too narrow.", "r²SCAN puts europium's filled 4f states too high, which often closes a gap, and then makes its magnetic order unreliable. In that functional the crystal's electrons nearly fill whole bands, so the real one may well be a semiconductor."]}, "run_times": {"this_property": ["r²SCAN relaxation in a fixed cell, 6 runs (32 atoms, 180 k-points, spin-polarised): from 2.0 min (3 steps) to 4.8 min (4 steps) on 16 vCPUs, summing to 19 min."]}}